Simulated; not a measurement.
{"formula": "Cs2Ag2BaCl6", "space_group": "C2/m", "property": "refractive index and optical absorption", "method": {"name": "r²SCAN+rVV10 by independent particles, moved to HSE06's gap, without excitons, local fields, phonons or spin–orbit coupling", "program": "dft", "known_error": "In our tests on 54 crystals with direct gaps over 1.2 eV, it missed the refractive index measured below the gap by 3% on average, while Abbe numbers were about a quarter too high, and absorption near the edge was often only half the measured."}, "notes": ["The onsets rest on HSE06's gap, which is too narrow in such halides, and leave out excitons, which lower a real edge and so take back part of that error. In our tests on five, that gap lay from 1.5 eV under the measured edge of absorption to 0.3 above it.", "The remaining notes are on the crystal's structure and ground state.", "r²SCAN+rVV10 puts Cu's and Ag's filled d levels too high, so such a compound's gap is typically 1 to 2 eV too narrow, and can close."], "values": {"refractive_index_at_long_wavelengths": 1.7, "electronic_permittivity": 2.88, "refractive_index_at_589_nm": 1.72, "refractive_index_at_589_nm_by_polarisation": {"along c": 1.7, "along b": 1.71, "perpendicular to the bc plane": 1.76}, "birefringence_at_long_wavelengths": 0.052, "birefringence_at_589_nm": 0.056, "abbe_number": 38, "onset_of_direct_absorption_at_1_per_μm_eV": 4.81, "onset_above_band_gap_eV": 0.37, "onset_of_direct_absorption_at_10_per_μm_eV": 5.55, "direct_absorption_at_589_nm_per_μm": 0, "efficiency_of_an_ideal_solar_cell_0.5_μm_thick_by_direct_absorption_percent": 0.0}, "structure": {"cell": {"a": 14.325, "b": 7.583, "c": 7.668, "beta": 116.9}, "sites": [["Cs", "4i", 0.2375, 0, 0.6929], ["Ag", "4i", 0.4263, 0, 0.3025], ["Ba", "2a", 0, 0, 0], ["Cl", "4i", 0.2351, 0, 0.1458], ["Cl", "8j", 0.0578, 0.2614, 0.3281]], "relaxed_in": "r²SCAN+rVV10", "starting_structure": "a calculated one from the Alexandria database"}, "ground_state": {"method": "r²SCAN+rVV10", "program": "dft", "energy_above_hull_meV_per_atom": 87, "magnetic_order": "none"}, "notes_on_the_results": {"notes": ["Every transition is moved up by 0.99 eV, which makes the least direct gap 4.56 eV, as in HSE06. The band gap in HSE06 is 4.44 eV, and without phonons nothing is absorbed between the two.", "The transition across r²SCAN+rVV10's least direct gap, at Γ, is forbidden or nearly so: its Kane energy 2|p|²/m is under 0.01 eV. The first transition at that point whose mean Kane energy is 1 eV or more lies 1.75 eV higher.", "Some polarisation reaches 1 per μm at 4.68 eV, and at 5.14 eV all of them do, a spread of 0.47 eV. The first polarisation lies along b and the last along c, 90° apart.", "Up to 12 eV, the mean ε₂, smoothed by 0.1 eV, has peaks of 3.4 at 8.2 eV and 3.4 at 9.0 eV."]}, "run_times": {"this_property": ["HSE06 single point with band energies (11 atoms, 16 k-points, bands at 3 k-points): 18 s on 16 vCPUs (Intel Xeon).", "r²SCAN+rVV10 single point with independent-particle optics (11 atoms, 48 k-points, 123 bands, k·p interpolation between the k-points): 41 s on 4 vCPUs (AMD EPYC).", "r²SCAN+rVV10 single point with independent-particle optics (11 atoms, 48 k-points, 1 k-point for the optics, 36 empty bands): 63 s on 4 vCPUs (Intel Xeon).", "Together these used 12 vCPU-minutes."]}}